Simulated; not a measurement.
{"formula": "TiMnCoSi", "space_group": "F-43m", "property": "lattice thermal conductivity", "of": {"temperature_K": 600}, "method": {"name": "the phonons' Boltzmann equation with three-phonon, four-phonon and isotope scattering, and wave-like tunnelling between branches, on forces from r²SCAN", "program": "The DFT code, phono3py 4.13 and FourPhonon 1.3, with our own scripts for the force constants", "known_error": "In our test of r²SCAN near 300 K on 44 crystals that are bonded in three dimensions, it lay typically 13% above single crystals' measured values and 50% above polycrystals', and one in ten was off by a factor of 2."}, "notes": ["The conductivity is a mean over directions, for the perfect lattice as it is at 0 K, whether or not that survives to this temperature.", "The force constants were fitted to the forces in 84 randomly displaced supercells, with Born charges found by perturbation theory with r²SCAN.", "The strongest bonds set the cubic forces' share, which says little of a loosely held atom.", "The carriers' medians are weighted by the heat that each mode carries, and that of the free path needn't be the product of the other two. These medians follow whichever modes still carry the heat, so more scattering can raise them.", "Branches are counted from the lowest at each wavevector.", "The phonons' mesh has 3,375 wavevectors, and a listed mode's share of the heat is that of all its equivalent wavevectors together. The modes nearest Γ also stand for the longer waves that the mesh misses, so their shares, and those of the lowest frequencies, depend on the mesh. The four-phonon rates are sampled at random, so the lifetime and share of a mode that is scattered mostly that way can be far off.", "Tunnelling between branches is in the conductivity, and is left out of the shares of the heat and of the medians.", "The grains' walls are taken to scatter every phonon.", "The crystal is taken as perfectly ordered, and any mixing of its elements on one kind of site, as in a solid solution, would usually lower the conductivity, and greatly if their masses differ widely.", "Wavevectors q are in the reciprocal axes of the conventional cell.", "The remaining notes are on the crystal's structure and ground state.", "r²SCAN puts the magnetic metals Cr, Fe and Co too low in energy beside many of their compounds, so one that has been made can seem unstable, most of all where that element is among its competing phases.", "In an intermetallic compound, boride, carbide or silicide of a transition metal, the gap in r²SCAN can be too wide as well as too narrow."], "structure": {"cell": {"a": 5.677}, "sites": [["Ti", "4a", 0, 0, 0], ["Mn", "4c", 0.25, 0.25, 0.25], ["Co", "4d", 0.75, 0.75, 0.75], ["Si", "4b", 0.5, 0.5, 0.5]], "relaxed_in": "r²SCAN", "starting_structure": "a calculated one from the Open Quantum Materials Database"}, "values": {"conductivity_W_per_m_K": 26, "isotopically_pure_conductivity_W_per_m_K": 27, "conductivity_in_100_nm_grains_W_per_m_K": 20, "frequency_below_which_heat_is_carried_in_100_nm_grains_cm-1": {"50%": 206, "90%": 310}, "percent_of_heat_by_the_lowest_three_branches_in_100_nm_grains": 65, "lattice_thermal_diffusivity_mm2_per_s": 7.5, "isochoric_heat_capacity_MJ_per_m3_K": 3.48, "heat_carriers": {"median_free_path_nm": 18, "median_speed_km_per_s": 3.3, "median_lifetime_ps": 6.6, "percent_of_heat_capacity_that_carries_half_the_heat": 8.2}, "frequency_below_which_heat_is_carried_cm-1": {"50%": 197, "90%": 306}, "percent_of_heat_by_frequency_cm-1": {"0 to 50": 4, "50 to 100": 10, "100 to 150": 14, "150 to 200": 23, "200 to 250": 21, "250 to 300": 16, "300 to 350": 8, "over 350": 4}, "percent_of_heat_by_branch": {"1": 19, "2": 21, "3": 29, "4": 5, "5": 5, "6": 5, "7 to 12": 16}, "modes_that_carry_the_most_heat": [{"branch": 3, "at": "q = (1/15, 1/15, 1/15)", "equivalent_wavevectors": 8, "frequency_cm-1": 54, "speed_km_per_s": 7.8, "lifetime_ps": 22, "percent_of_heat": 2.0}, {"branch": 3, "at": "q = (1/3, 1/5, 1/15)", "equivalent_wavevectors": 48, "frequency_cm-1": 173, "speed_km_per_s": 6.3, "lifetime_ps": 7.4, "percent_of_heat": 1.7}, {"branch": 3, "at": "q = (1/5, 1/15, 1/15)", "equivalent_wavevectors": 24, "frequency_cm-1": 102, "speed_km_per_s": 7.5, "lifetime_ps": 7.9, "percent_of_heat": 1.5}, {"branch": 1, "at": "q = (1/15, 1/15, 1/15)", "equivalent_wavevectors": 8, "frequency_cm-1": 32, "speed_km_per_s": 4.7, "lifetime_ps": 40, "percent_of_heat": 1.4}, {"branch": 2, "at": "q = (1/15, 1/15, 1/15)", "equivalent_wavevectors": 8, "frequency_cm-1": 32, "speed_km_per_s": 4.7, "lifetime_ps": 40, "percent_of_heat": 1.4}, {"branch": 3, "at": "q = (2/5, 4/15, 2/15)", "equivalent_wavevectors": 48, "frequency_cm-1": 208, "speed_km_per_s": 5.2, "lifetime_ps": 8.3, "percent_of_heat": 1.3}, {"branch": 3, "at": "q = (7/15, 1/5, 1/15)", "equivalent_wavevectors": 48, "frequency_cm-1": 213, "speed_km_per_s": 4.9, "lifetime_ps": 8.8, "percent_of_heat": 1.2}, {"branch": 3, "at": "q = (2/15, 0, 0)", "equivalent_wavevectors": 6, "frequency_cm-1": 63, "speed_km_per_s": 8.0, "lifetime_ps": 17, "percent_of_heat": 1.1}], "heat_capacity_weighted_anharmonic_linewidth_percent_of_frequency": 0.44, "cubic_forces_at_classical_thermal_displacements_percent_of_harmonic": 13, "four_phonon_percent_of_heat_carrying_phonons_scattering": 16, "tunnelling_percent_of_conductivity": 1}, "ground_state": {"method": "r²SCAN", "program": "dft", "energy_above_hull_meV_per_atom": 65, "magnetic_order": "none"}, "notes_on_the_results": {"notes": ["The conductivity would be 26% higher without four-phonon scattering, and 2% lower in the relaxation-time approximation.", "Our own correction for the longest sound waves, which phono3py's mesh samples poorly, gives 4% of the conductivity.", "By the fitted force constants, the lowest optical mode at Γ is 295 cm⁻¹, with 59% of its kinetic energy on Co and 34% on Ti; and the lowest mode of the waves that double the cell, at L, is 193 cm⁻¹, moving the atoms mostly across the wavevector, with 46% of its kinetic energy on Co, 36% on Ti and 18% on Mn. A mode can be low because its atoms are heavy, so these shares needn't show which atom is held most loosely.", "A separate calculation of its harmonic spectrum, by frozen waves, found no imaginary mode at its own wavevectors."]}, "run_times": {"this_property": ["Drawing of randomly displaced supercells: 1 s on 4 vCPUs (AMD EPYC).", "r²SCAN single point, 84 runs: from 11 s (16 atoms, 3×3×3 k-mesh) to 30 s (32 atoms, 18 k-points) on 4 vCPUs (AMD EPYC), summing to 28 min.", "r²SCAN single point, 4 runs (32 atoms): from 13 s (36 k-points) to 22 s (48 k-points) on 16 vCPUs (AMD EPYC), summing to 72 s.", "r²SCAN DFPT permittivity and Born charges with their ground state (4 atoms, 9×9×9 k-mesh, further k-points of its own for the field's response): 14 s on 4 vCPUs (AMD EPYC).", "phono3py and FourPhonon, phonon Boltzmann transport with three-phonon scattering and randomly sampled four-phonon processes, after a fit of force constants to given forces (4 atoms, 3,375 three-phonon q-points): 2.9 min on 16 vCPUs (AMD EPYC).", "Together these used 3.0 vCPU-hours."]}}